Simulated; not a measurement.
{"formula": "Y2Ga9Sn", "space_group": "P4/mmm", "property": "relaxed structure and formation energy", "method": {"name": "r²SCAN", "program": "dft", "known_error": "On alloys and other crystals with few anions or none in our tests, it missed measured formation enthalpies by 0.05 eV per atom and volumes by 1.5% on average. Its competing phases and elements may have used any of our builds. Put on one zero, their energies agreed within 0.13 meV per atom in nine of ten, but about one magnetic run in fifty ended in another state."}, "notes": ["A learned potential took the relaxation's first steps, and DFT finished it. No distortion of lower symmetry was looked for, except any that an order of spins or orbitals brings, so the crystal may be unstable against one.", "The values with spin–orbit coupling rest on a further run, with no atom moved. All the others leave it out.", "The hull is built from a list of measured and predicted phases of these elements, in the same method. Most of those were relaxed by a learned potential and then loosely by DFT, which in a few left the potential's cell as it was.", "In our tests the cohesive energies of 22 transition metals missed by 0.4 eV per atom on average, and a compound carries its elements' errors in proportion.", "The states at the Fermi level are averaged over about 0.1 eV.", "A label such as Ga1 counts that element's sites, in the structure's order.", "The formation energy is relative to hcp Y (ferromagnetic in r²SCAN, unlike the real metal; the moments lower that metal by about 40 meV per Y atom), α-Ga and grey Sn.", "Our list of phases has no other structure of this formula, so none was compared.", "r²SCAN puts grey tin, the reference for Sn, about 0.1 eV per atom too far below white tin, the metal (against the real difference in Mehl et al., arXiv:2010.07168). So a metal's formation energy can be about 0.1 eV too high for each Sn atom, as our fit to measured intermetallics also finds, with a wide scatter. That changes its energy above the hull only where elemental Sn is a competing phase."], "caution": "Some of these results are doubtful; see the notes after them.", "values": {"formation_energy_eV_per_atom": -0.248, "energy_above_hull_meV_per_atom": 150, "cohesive_energy_eV_per_atom": 3.34, "band_gap_eV": 0.0, "states_at_fermi_level_per_eV_per_atom": 0.44, "unenhanced_sommerfeld_coefficient_mJ_per_K2_per_mol_of_atoms": 1.03, "density_g_per_cm3": 6.5, "volume_Å3_per_atom": 19.68, "magnetic_order": "none", "formation_energy_with_spin_orbit_eV_per_atom": -0.247, "band_gap_with_spin_orbit_eV": 0.0, "states_at_fermi_level_with_spin_orbit_per_eV_per_atom": 0.44, "dimensions_of_bonding": 3, "is_polar": false, "nearest_neighbours_Å": {"Ga–Ga": 2.97, "Y–Ga": 2.99, "Ga–Sn": 3.01}, "neighbours": {"Y": "12 Ga (4 at 2.99, 4 at 3.01 and 4 at 3.06 Å) [cuboctahedron]", "Ga1": "4 Sn at 3.01 Å and 8 Ga at 3.07 Å [cuboctahedron]", "Ga2": "8 Ga (4 at 2.97 and 4 at 3.01 Å) and 4 Y at 2.99 Å [cuboctahedron]", "Ga3": "8 Ga (4 at 2.97 and 4 at 3.09 Å) and 4 Y at 3.01 Å [cuboctahedron]", "Ga4": "8 Ga (4 at 3.01, 2 at 3.07 and 2 at 3.09 Å), 2 Y at 3.06 Å and 2 Sn at 3.07 Å [cuboctahedron]", "Sn": "12 Ga (4 at 3.01 and 8 at 3.07 Å) [cuboctahedron]"}, "lowest_mixture_of_other_formulas": [{"formula": "YGa6", "space_group": "P4/nbm", "share_of_atoms": 0.642, "formation_energy_eV_per_atom": -0.345, "structure_is_from": "the Materials Project"}, {"formula": "Y3Ga8", "space_group": "C2/m", "share_of_atoms": 0.275, "formation_energy_eV_per_atom": -0.64, "structure_is_by_analogy": true}, {"formula": "Sn", "share_of_atoms": 0.083}], "energy_above_that_mixture_meV_per_atom": 150}, "structure": {"cell": {"a": 4.257, "c": 13.03}, "sites": [["Y", "2g", 0, 0, 0.3387], ["Ga", "1c", 0.5, 0.5, 0], ["Ga", "2e", 0, 0.5, 0.5], ["Ga", "2h", 0.5, 0.5, 0.3413], ["Ga", "4i", 0, 0.5, 0.1697], ["Sn", "1a", 0, 0, 0]], "relaxed_in": "r²SCAN", "before_relaxation": {"source": "a calculated one from the Alexandria database", "space_group": "P4/mmm", "cell": {"a": 4.28, "c": 13.252}, "sites": [["Y", "2g", 0, 0, 0.3397], ["Ga", "1c", 0.5, 0.5, 0], ["Ga", "2e", 0, 0.5, 0.5], ["Ga", "2h", 0.5, 0.5, 0.3398], ["Ga", "4i", 0, 0.5, 0.1708], ["Sn", "1a", 0, 0, 0]]}}, "notes_on_the_results": {"notes": ["In a separate calculation of its elastic constants at 0 K, a strain lowered the structure's energy, so it came out mechanically unstable. These values are for it undistorted.", "No moments survive from a start with parallel spins."]}, "run_times": {"relaxation_and_ground_state": ["The learned potential PET-MAD, first guess at the structure, which DFT may not use (12 atoms): 14 s on 4 vCPUs (AMD EPYC).", "r²SCAN single point, 3 runs (12 atoms): from 12 s (128 k-points, light settings) to 21 s (128 k-points, spin-polarised, light settings) on 4 vCPUs (Intel Xeon), summing to 51 s.", "r²SCAN relaxation, 2 runs (12 atoms): 8 s (243 k-points, 6 steps) and 19 s (384 k-points, 4 steps) on 16 vCPUs.", "r²SCAN single point with band energies (12 atoms, 243 k-points, bands at 111 k-points): 12 s on 16 vCPUs (Intel Xeon).", "r²SCAN single point with density of states (12 atoms, 147 k-points, 1,176-point k-mesh for the density of states): 21 s on 16 vCPUs (Intel Xeon).", "r²SCAN+SOC single point with density of states (12 atoms, 147 k-points, 1,176-point k-mesh for the density of states): 69 s on 16 vCPUs (Intel Xeon).", "Together these used 39 vCPU-minutes."]}}